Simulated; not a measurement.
{"formula": "Gd2OSeF2", "space_group": "P6_3/m", "property": "effective masses", "method": {"name": "r²SCAN without spin–orbit coupling or phonons, as the bare bands' conductivity masses, averaged over each edge's carriers at 300 K", "program": "The DFT code and BoltzTraP2 26.3.1"}, "notes": ["A carrier's mass is the harmonic mean over directions.", "The distance to the next band is the least at one k-point, among the states within 0.1 eV of the edge.", "The masses are averaged over magnetic domains.", "Spin–orbit coupling on its heavy atoms can change the masses markedly.", "The moments are held in their order, which a real crystal may have lost at 300 K. Another order, even of nearly the same energy, can halve or double a heavy mass.", "Values are capped at 50 mₑ. A heavier mass is only rough, and the interpolation's noise can make it far too light.", "The remaining notes are on the crystal's structure and ground state.", "The gap in r²SCAN is typically 20 to 30% too narrow, by our tests.", "r²SCAN can choose the wrong magnetic order, or give one to a crystal that really has none."], "caution": "Some of these results are doubtful; see the notes after them.", "values": {"electron_mass_mₑ": "over 50", "electron_masses_by_direction_mₑ": {"in the ab plane": "over 50", "along c": "over 50"}, "electron_density_of_states_mass_mₑ": 27, "effective_density_of_conduction_states_at_300_K_per_cm3": 3.5e+21, "conduction_bottom_at": "Γ", "distance_to_the_next_conduction_band_of_its_spin_eV": 0.0, "hole_mass_mₑ": 2.1, "hole_masses_by_direction_mₑ": {"in the ab plane": 20, "along c": 0.76}, "hole_density_of_states_mass_mₑ": 5.0, "effective_density_of_valence_states_at_300_K_per_cm3": 2.8e+20, "valence_top_at": "Γ", "distance_to_the_next_valence_band_of_its_spin_eV": 0.0}, "structure": {"cell": {"a": 13.519, "c": 3.786}, "sites": [["Gd", "6h", 0.0555, 0.2898, 0.25], ["Gd", "6h", 0.118, 0.6028, 0.25], ["O", "6h", 0.4275, 0.0147, 0.25], ["Se", "6h", 0.487, 0.2814, 0.25], ["F", "6h", 0.0667, 0.7514, 0.25], ["F", "6h", 0.2089, 0.1071, 0.25]], "relaxed_in": "r²SCAN", "starting_structure": "a calculated one from the Materials Project"}, "ground_state": {"method": "r²SCAN", "program": "dft", "energy_above_hull_meV_per_atom": 0, "magnetic_order": "antiferromagnetic", "kind_of_order_is_decided_in_this_method": false}, "notes_on_the_results": {"notes": ["Electrons, whose edge lies at Γ: 1200 mₑ in the ab plane and 76 along c, with a harmonic mean of 200. Their density-of-states mass, with all bands and valleys, is 27.0 mₑ. At the edge's own wavevector, the next band of its spin lies 0.02 eV higher. Among the states within 0.1 eV of the edge, that vertical distance falls to zero.", "The conduction bottom is probably gadolinium's empty 4f level, as it chiefly was in 161 of the 162 similar crystals with such heavy electrons whose edges we analysed. The electrons' masses then depend strongly on where that level falls, and in one repeat a second code's was nearly three times as heavy.", "A check of the slopes at some points suggests that the interpolation makes the holes about 10% too heavy.", "The remaining notes are on the crystal's structure and ground state.", "The magnetic order is undecided, since the lowest states are too close to rank with confidence."], "on_the_method": {"known_error": "We have no test on magnets or on bands as narrow as its electrons', whose masses depend strongly on the functional, and whose real carriers often hop as small polarons."}}, "run_times": {"this_property": ["r²SCAN single point with band energies, 11 runs (36 atoms, 90 k-points, spin-polarised): from 95 s (bands at 1 k-point) to 6.8 min (bands at 160 k-points) on 16 vCPUs (AMD EPYC), summing to 53 min.", "BoltzTraP2, band interpolation and Boltzmann transport (36 atoms, 62 bands, 627 irreducible k-points): 68 s on 4 vCPUs (AMD EPYC).", "Together these used 14 vCPU-hours."]}}